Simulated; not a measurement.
{"formula": "YCo2B2", "space_group": "I4/mmm", "property": "surface energy and work function", "of": {"face": "(0 0 1)", "termination": "half a plane of Y, with B at 1.46 Å beneath it as cut"}, "method": {"name": "r²SCAN on a slab", "program": "dft", "known_error": "In our r²SCAN tests, work functions were 0.2 eV too low on average and up to 0.7 (37 faces of 16 crystals), and five elements' mean surface energies within 21% of measurement; compounds' are untested."}, "notes": ["Those differ slightly, which adds to the error of any difference between the runs, and can by itself fail a check.", "The slab has no spin, so any moment that Co would take up at the face is left out.", "The surface stress is rough: in our test on one face of a metal, it went from 0.8 to 1.9 N/m with the mesh and the thickness.", "The cut leaves half of one plane on each side, and a face that ends in a whole plane can have very different values.", "The cut breaks 32.1 Y–B (2.89 Å), 32.1 Y–Co (2.94 Å) and 16.0 Y–Y (3.53 Å) bonds per nm², for the two new faces together.", "The slab is bare and stoichiometric. A learned potential (PET-OMat) chose its cut and starting positions, from which r²SCAN relaxed it. A reconstruction may have been missed, and no other thickness was tried."], "caution": "The crystal's structure or ground state is in some doubt; see the notes after the results.", "structure": {"cell": {"a": 3.531, "c": 9.425}, "sites": [["Y", "2a", 0, 0, 0], ["Co", "4d", 0, 0.5, 0.25], ["B", "4e", 0, 0, 0.3451]], "relaxed_in": "r²SCAN", "starting_structure": "a calculated one from the Materials Project", "slab": {"atoms": 30, "thickness_A": 14.1, "surface_cell": {"a": 4.99, "b": 4.99, "gamma": 90.0}}}, "values": {"surface_energy_J_per_m2": 2.11, "work_function_eV": 2.17, "tensile_surface_stress_averaged_over_directions_N_per_m": 1.1, "outer_atoms_move_out_from_slab_middle_A": {"Y": -0.31}}, "ground_state": {"method": "r²SCAN", "program": "dft", "energy_above_hull_meV_per_atom": 0, "magnetic_order": "none"}, "notes_on_the_results": {"notes": ["Another cut of this face gives 2.02 J/m², as the mean of its two sides.", "The remaining notes are on the crystal's structure and ground state.", "Learned potentials relaxed some other structures of this formula and put them higher, and DFT didn't calculate them, so one may still be lower."]}, "run_times": {"this_property": ["The learned potential PET-OMat, first guess at the structure, which DFT may not use (5 atoms): 7 s on 4 vCPUs (AMD EPYC).", "The learned potential PET-OMat, screening and relaxations of candidate slabs, 3 runs (at most 112 atoms): from 30 s (1 face) to 2.3 min (12 faces) on 16 vCPUs, summing to 3.5 min.", "r²SCAN relaxation in a fixed cell, 4 runs (cell with vacuum): from 15 s (15 atoms, 121 k-points, 5 steps) to 41 s (30 atoms, 55 k-points, 5 steps) on 16 vCPUs (AMD EPYC), summing to 2.1 min.", "r²SCAN single point, 4 runs: from 27 s to 56 s (both of those: 5 atoms, 3,584 k-points) on 4 vCPUs (AMD EPYC), summing to 2.7 min.", "r²SCAN single point, 3 runs: from 16 s (10 atoms, 1,694 k-points) to 60 s (30 atoms, 128 k-points, cell with vacuum) on 16 vCPUs (AMD EPYC), summing to 1.9 min.", "r²SCAN single point (30 atoms, 121 k-points, cell with vacuum): 50 s on 16 vCPUs (AMD EPYC).", "Together these used 2.4 vCPU-hours.", "These runs were for 4 cuts of its faces together."]}}